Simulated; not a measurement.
{"material": "amorphous Zr₆₅Ti₃₅ oxide", "nominal_atomic_percent": {"O": 66.67, "Ti": 11.67, "Zr": 21.67}, "how_its_cells_were_made": "The learned potential PET-MAD-S 1.6 cooled 6 melts of about 102 atoms (starting temperature 3500 to 4100 K) at 78 to 90 K/ps, with its pressure corrected to DFT's, to 45% of their starting temperature, and then to 300 K in a few ps. VASP, in r²SCAN+rVV10 without spin, then relaxed each glass's atoms and volume at 0 K. Springs kept the hot anions from pairing. So fast a quench leaves more disorder than a real glass has, and the composition may really crystallise or unmix.", "cells": 6, "density": {"method": "The volume that VASP's r²SCAN+rVV10 gave after the learned potential's quench.", "known_error": "It was 4% from the measured density (root mean square) in 45 oxide glasses and dense films.", "g_per_cm3": 4.97}, "thermal_conductivity": {"method": "Calculated by the harmonic theory of Allen and Feldman, in r²SCAN+rVV10 without spin, by our plane-wave PAW DFT code. That relaxed each cell's atoms again at its volume, to 0.003 eV/Å, and found its force constants by perturbation theory, at 500 eV and Γ. They were interpolated to 4×4×4 wavevectors, with the long-ranged forces of the Born charges. A mode's diffusivity sums its couplings to the others by the heat flux, and we gave that sum's delta function a Gaussian's standard deviation of 1.2 meV, which is four spacings of the lower half of the modes. The modes have Bose–Einstein statistics, and the structure is frozen at every temperature. Anharmonicity, the long free paths of sound waves, any electrons' heat and a film's interfaces are left out.", "known_error": "It usually reads low, and it failed its check on films. For about 55 bulk oxide glasses at room temperature, it gave a median 0.8 of the measured value, and 0.65 to 1.1 for eight in ten. About a quarter of those were measured as diffusivities, which we multiplied by our own heat capacities. For 19 oxide and nitride films the median was 0.8 too, but that range was 0.5 to 1.6, and it predicted the changes between one laboratory's films no better than assuming none. In–Zn and In–Ga–Zn oxides read 0.45 to 0.75, and no oxide of Hf or Zr could be checked. Other temperatures are nearly unchecked, and the cold values can be much lower still, as Si₃N₄'s was at 100 K.", "numerical_tests": "In tests on three to fourteen oxide cells each, other k-points, a higher cutoff or HSE06 moved the value at 300 K by under 2%. Twice the atoms moved Al₂O₃'s by 2%, and SiO₂'s by −1 ± 8%. VASP's force constants, with our own sum, agreed within 3% in two cells.", "at_300_k_w_per_m_k": 1.07, "its_standard_error_over_the_cells": 0.02, "by_cell_at_300_k_w_per_m_k": {"1": 1.06, "2": 1.03, "3": 1.1, "4": 1.08, "5": 1.0, "6": 1.16}, "thermal_diffusivity_at_300_k_mm2_per_s": 0.417, "by_temperature_w_per_m_k": {"100 K": 0.489, "150 K": 0.713, "200 K": 0.875, "250 K": 0.99, "300 K": 1.07, "400 K": 1.17, "500 K": 1.23, "600 K": 1.26}}, "minimum_thermal_conductivity": {"method": "Cahill and Pohl's formula, for comparison, with the speeds of sound from Voigt's averages of VASP's r²SCAN+rVV10 elastic constants. For those a learned potential proposed how the ions follow a strain.", "known_error": "For about 75 oxides and nitrides, the value at 300 K was a median 1.0 times the measured one, and 0.7 to 1.6 for eight in ten. Such cells' Young's moduli average about a fifth under the measured ones, so the speeds are probably a tenth low.", "longitudinal_and_transverse_speeds_km_per_s": [6.12, 3.22], "at_300_k_w_per_m_k": 1.1, "at_high_temperature_w_per_m_k": 1.3}, "thermodynamics": {"method": "Our harmonic sums over the same r²SCAN+rVV10 modes of our DFT code, at constant volume.", "known_error": "They weren't checked against measurements. They leave out anharmonicity, expansion, the glass transition and the configurational entropy.", "heat_capacity_j_per_g_k": {"100 K": 0.19, "150 K": 0.307, "200 K": 0.399, "250 K": 0.467, "300 K": 0.516, "400 K": 0.579, "500 K": 0.615, "600 K": 0.636}, "vibrational_entropy_at_300_k_j_per_k_and_mole_of_atoms": 18.0, "zero_point_energy_mev_per_atom": 70.8}, "vibrations": {"method": "Our sums over the same harmonic r²SCAN+rVV10 modes and Allen–Feldman diffusivities of our DFT code, with the cells pooled. A participation ratio is 1 where all atoms share a mode's energy equally.", "known_error": "They weren't checked against measurements. In four cells of various glasses, VASP's wavenumbers agreed within about 5 cm⁻¹ (root mean square). So small a cell describes the lowest band poorly, and overstates a localised mode's participation ratio.", "columns": ["per cent of the modes", "their mean diffusivity in mm²/s", "per cent of the conductivity at 300 K", "their mean participation ratio at Γ", "per cent of the infrared intensity at Γ, by the Born charges of every cell"], "by_wavenumber_per_cm": {"0 to 50": [0.9, 1.388, 4.0, 0.22, 0.1], "50 to 100": [4.6, 0.688, 10.0, 0.29, 0.9], "100 to 150": [7.8, 0.539, 13.1, 0.33, 1.5], "150 to 200": [8.9, 0.474, 12.9, 0.39, 3.3], "200 to 250": [9.0, 0.441, 11.6, 0.44, 6.9], "250 to 300": [8.7, 0.396, 9.6, 0.46, 10.9], "300 to 350": [8.6, 0.366, 8.3, 0.47, 12.9], "350 to 400": [8.5, 0.338, 7.1, 0.45, 12.5], "400 to 450": [7.7, 0.331, 5.9, 0.43, 11.4], "450 to 500": [7.5, 0.312, 5.0, 0.39, 11.5], "500 to 550": [6.5, 0.282, 3.6, 0.35, 7.7], "550 to 600": [5.5, 0.294, 2.9, 0.31, 5.8], "600 to 650": [3.9, 0.276, 1.7, 0.3, 4.9], "650 to 700": [2.9, 0.319, 1.3, 0.33, 3.0], "700 to 750": [3.2, 0.329, 1.3, 0.28, 2.2], "750 to 800": [2.6, 0.298, 0.9, 0.22, 1.7], "800 to 850": [2.1, 0.257, 0.5, 0.15, 1.6], "850 to 900": [0.8, 0.169, 0.1, 0.06, 0.9], "900 to 950": [0.2, 0.192, 0.0, 0.04, 0.4]}}, "dielectric_response": {"method": "Perturbation theory in r²SCAN+rVV10 by our DFT code, on a shifted 2×2×2 mesh, with the ions' part from the harmonic modes at Γ. One soft mode can dominate that part in a cell, so these are medians over every cell.", "known_error": "These weren't themselves checked against measurements. In 356 oxide cells both constants were a median 2% above those of a method in VASP, whose static constant erred by about 25% against measured oxides. That one was 1.6 to 1.8 times too high for five of nine films with much La or Zr, and only 0.4 to 0.6 of the four highest measured constants, those of Nb₂O₅, SrTa₂O₆, LaLuO₃ and a bismuth borate.", "electronic_dielectric_constant": 5.01, "static_dielectric_constant": 26.3, "mean_born_charges_e": {"O": -2.6, "Ti": 4.97, "Zr": 5.31}}, "run_times": ["r²SCAN+rVV10 relaxation, perturbation theory with a field and Allen–Feldman sums in our DFT code, 6 runs (99 to 102 atoms): 545 to 667 s each on 16 vCPUs (AMD EPYC)."]}